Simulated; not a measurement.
{"material": "amorphous Ge₃₄Se₅₁Te₁₅", "family": "infrared chalcogenide glasses", "design": {"base": "Se", "second": "Te", "second_percent": 15, "third": "Ge", "third_percent": 34, "fourth": null, "fourth_percent": 0}, "nominal_atomic_percent": {"Ge": 34.0, "Se": 51.0, "Te": 15.0}, "method": "One cell of this glass, which learned potentials quenched from the melt and DFT then relaxed. One cell's values scatter about the glass's. The melts were cooled under a load, which was chosen to bring six trial glasses near their measured densities. So fast a quench leaves more disorder than a real glass has, and the composition may really crystallise or unmix. VASP then calculated the cells in r²SCAN+rVV10 at one k-point, without spin. A cell counts as relaxed if no force is over 0.15 eV/Å. A learned potential proposes how the ions follow a strain or a field, and directions in which it slides are pinned. That can leave one cell's modulus a fifth too high. The moduli are Voigt's averages, an upper bound. Neighbours are counted within 0.4 Å of the sum of their covalent radii but not across four-membered rings, and their means are over the atoms. The mean bond length averages each kind of bond's median. The formation energy is from the elements' crystals and molecules, whose runs had their own cutoff and k-meshes, with no correction. The electrons' responses are plain r²SCAN's. The spectrum is of independent electrons on a finer mesh, with the empty bands raised by HSE06's shift. Tauc's line is fitted where α is 100,000 to 400,000 per cm. The index is at 1550 nm, from that spectrum alone. The index leaves out the defects' absorption, below the Tauc gap or under 0.25 eV in r²SCAN. A nearly gapless cell's index can be a fifth from the others'.", "check_against_measurements": {"summary": "Against measurements on chalcogenide films and glasses, this method's mean error, and its root-mean-square error in a change, were: density 3% low and 4% (32 cases, and 1 with no value); Young's modulus 14% low and 20% (32 cases); index 7% high and 11% (18 cases); dielectric constant κ 4% high and 24% (8 cases, and 2 with no value); Tauc gap 22% low and 29% (27 cases). Over amorphous materials of all sorts, they were 1% high and 2% for 50 bond lengths, and 1% high and 13% for 53 coordination numbers. Between like materials the Tauc gap did no better than predicting no change. There were too few cases to judge dielectric constant κ. No formation energy or thermal conductivity was compared.", "properties": {"density": {"bar": "met", "least_change_taken_as_resolved": "10%"}, "Young's modulus": {"bar": "missed, with an error in a change of 20%, against a bar of 13% and 44% for predicting no change", "least_change_taken_as_resolved": "22%"}, "refractive index": {"bar": "missed, with an error in a change of 11%, against a bar of 3.5% and 22% for predicting no change", "least_change_taken_as_resolved": "13%"}, "mean bond length": {"bar": "missed, with an error in a change of 2.7% among films, against a bar of 2% and 22% for predicting no change", "least_change_taken_as_resolved": "4%"}, "mean coordination number": {"bar": "missed, with an error in a change of 13% (15% among films), against a bar of 10% and 69% for predicting no change", "least_change_taken_as_resolved": "17%"}}, "failed": {"Tauc gap, between like materials": "an error in a change of 29%, against a bar of 9% and 24% for predicting no change"}}, "atoms_in_the_cell": {"Ge": 34, "Se": 51, "Te": 15}, "density_g_per_cm3": 4.554, "youngs_modulus_gpa": 19.239, "mean_coordination": 2.68, "mean_bond_length_angstrom": 2.449, "formation_energy_ev_per_atom": -0.139, "static_dielectric_constant": 12.696, "refractive_index": 2.933, "tauc_gap_ev": 1.015, "bulk_modulus_gpa": 15.117, "shear_modulus_gpa": 7.469, "electronic_dielectric_constant": 7.888, "hse06_gap_between_levels_at_gamma_ev": 1.111, "failures": [], "structure_from_the_learned_potential": {"cubic_cell_side_angstrom": 14.513, "positions_angstrom": {"Ge": [[10.793, 2.741, 11.279], [0.842, 8.91, 14.086], [5.493, 0.276, 13.069], [1.818, 6.476, 1.879], [5.527, 8.762, 8.826], [8.139, 4.2, 4.017], [2.796, 10.31, 1.517], [5.324, 10.647, 6.4], [3.811, 12.366, 10.767], [13.139, 0.444, 13.038], [0.638, 12.79, 10.678], [4.023, 3.971, 10.055], [2.347, 7.227, 8.564], [1.807, 10.898, 7.535], [7.597, 3.046, 0.507], [13.23, 7.02, 8.789], [5.962, 10.979, 2.869], [3.162, 3.732, 3.937], [10.617, 10.703, 13.023], [3.958, 1.378, 4.493], [0.583, 2.018, 5.499], [8.088, 9.124, 11.053], [7.107, 9.192, 14.099], [12.56, 2.946, 8.039], [5.912, 5.391, 12.858], [14.15, 4.098, 2.729], [10.378, 5.658, 6.601], [11.219, 12.615, 0.959], [6.547, 2.39, 7.089], [10.117, 2.347, 7.885], [10.699, 8.711, 8.567], [2.133, 1.301, 12.155], [5.708, 5.945, 1.944], [4.766, 12.986, 1.947]], "Se": [[14.445, 12.289, 6.724], [5.479, 0.522, 2.87], [7.102, 7.305, 9.937], [9.129, 8.329, 13.093], [1.86, 3.577, 1.9], [11.282, 6.983, 10.115], [2.436, 12.586, 2.0], [9.777, 1.133, 9.876], [2.206, 13.358, 8.985], [3.917, 5.442, 8.162], [5.327, 8.254, 6.536], [6.464, 10.483, 12.159], [14.167, 1.26, 7.552], [3.727, 1.625, 13.876], [12.871, 3.464, 10.341], [5.452, 14.236, 10.797], [3.619, 5.259, 12.017], [7.072, 11.365, 4.936], [14.444, 6.292, 3.451], [9.646, 12.841, 13.749], [0.609, 6.484, 10.065], [8.349, 2.266, 2.633], [10.411, 4.454, 4.571], [6.462, 4.345, 5.691], [5.373, 7.393, 14.479], [1.847, 0.293, 4.469], [13.218, 2.423, 4.129], [2.034, 13.404, 12.536], [9.233, 4.515, 8.323], [2.356, 2.231, 9.949], [12.894, 9.034, 7.608], [3.499, 8.763, 10.01], [13.34, 13.728, 0.537], [11.042, 1.53, 13.285], [7.852, 10.17, 1.606], [5.332, 3.956, 0.662], [9.235, 4.547, 11.703], [7.57, 1.463, 13.264], [4.617, 1.048, 6.752], [0.751, 9.2, 1.967], [13.047, 13.892, 10.893], [9.584, 10.459, 9.778], [6.098, 11.089, 8.634], [2.982, 9.879, 13.68], [4.152, 5.959, 3.81], [0.228, 2.213, 13.232], [3.386, 11.758, 5.796], [1.846, 3.97, 5.915], [4.348, 9.24, 2.978], [7.89, 6.247, 2.782], [5.68, 12.764, 14.293]], "Te": [[13.067, 5.277, 6.765], [13.715, 11.286, 4.512], [0.652, 6.269, 13.736], [0.467, 10.238, 10.476], [13.399, 10.005, 12.767], [10.281, 13.497, 3.26], [11.593, 10.044, 1.027], [12.46, 6.408, 14.314], [9.107, 5.022, 14.187], [1.38, 8.188, 6.408], [8.623, 0.984, 6.274], [12.371, 3.892, 0.906], [9.264, 7.965, 6.506], [10.979, 11.32, 4.774], [6.479, 3.057, 9.675]]}}, "structure_relaxed_by_dft": {"cubic_cell_side_angstrom": 14.529, "positions_angstrom": {"Ge": [[10.751, 2.798, 11.252], [1.034, 9.073, 14.143], [5.481, 0.247, 13.192], [1.714, 6.596, 2.108], [5.546, 8.784, 8.944], [8.096, 4.189, 3.839], [3.061, 10.365, 1.607], [5.294, 10.708, 6.463], [3.894, 12.184, 10.839], [13.184, 0.473, 12.925], [0.656, 12.646, 10.671], [4.017, 3.741, 9.957], [2.391, 7.056, 8.622], [1.866, 10.899, 7.593], [7.558, 3.115, 0.428], [13.295, 6.904, 8.796], [6.308, 11.056, 3.005], [2.981, 3.72, 4.042], [10.72, 10.734, 13.063], [3.83, 1.403, 4.546], [0.379, 1.949, 5.418], [8.243, 9.373, 11.1], [7.023, 9.355, 14.239], [12.45, 2.96, 7.943], [5.473, 5.21, 13.156], [14.008, 4.233, 2.697], [10.343, 5.748, 6.511], [11.297, 12.754, 0.94], [6.512, 2.285, 7.002], [10.012, 2.442, 7.839], [10.897, 8.807, 8.561], [2.136, 1.163, 12.058], [5.349, 5.762, 2.0], [5.042, 13.046, 2.164]], "Se": [[14.473, 12.318, 6.833], [5.516, 0.669, 3.042], [7.269, 7.504, 10.019], [9.28, 8.58, 13.143], [1.724, 3.641, 1.984], [11.324, 7.009, 10.093], [2.717, 12.659, 2.021], [9.706, 1.218, 9.836], [2.267, 13.185, 8.988], [3.96, 5.295, 8.134], [5.323, 8.308, 6.642], [6.839, 10.917, 12.121], [13.892, 1.127, 7.407], [3.569, 1.416, 13.94], [12.811, 3.474, 10.252], [5.434, 14.159, 10.941], [3.368, 4.788, 11.974], [7.173, 11.433, 5.187], [14.109, 6.447, 3.41], [9.734, 12.875, 13.698], [0.643, 6.243, 10.067], [8.544, 2.291, 2.434], [10.339, 4.591, 4.433], [6.365, 4.155, 5.468], [4.497, 6.976, 0.183], [1.741, 0.263, 4.424], [13.085, 2.466, 3.997], [1.974, 13.324, 12.545], [9.073, 4.614, 8.162], [2.456, 1.909, 9.798], [13.14, 8.92, 7.574], [3.538, 8.521, 10.152], [13.39, 13.907, 0.487], [11.059, 1.521, 13.209], [8.169, 10.49, 1.701], [5.24, 3.634, 0.892], [9.162, 4.581, 11.68], [7.374, 1.75, 13.035], [4.484, 1.075, 6.804], [0.974, 9.322, 2.071], [13.095, 13.805, 10.834], [9.798, 10.582, 9.733], [5.917, 11.162, 8.76], [3.191, 10.059, 13.762], [4.006, 5.898, 4.019], [0.259, 2.238, 13.046], [3.363, 11.74, 5.728], [1.593, 3.899, 5.967], [4.677, 9.292, 2.971], [7.605, 6.216, 2.627], [6.162, 12.987, 0.062]], "Te": [[13.011, 5.261, 6.692], [13.826, 11.305, 4.583], [0.891, 6.406, 13.851], [0.48, 10.09, 10.608], [13.443, 10.139, 12.984], [10.517, 13.663, 3.289], [11.73, 10.176, 1.084], [12.651, 6.535, 14.14], [8.941, 5.195, 14.134], [1.407, 7.924, 6.452], [8.629, 0.911, 6.255], [12.537, 3.97, 0.605], [9.434, 8.139, 6.448], [11.094, 11.338, 4.625], [6.491, 2.876, 9.579]]}}, "run_times": ["melt and quench on a learned NEP in LAMMPS, and an anneal on PET-MAD-S 1.6, 6 runs (100 atoms): 1,192 to 1,267 s each on 4 vCPUs (Intel Xeon).", "r²SCAN+rVV10 relaxation in VASP, 6 runs (100 atoms): 483 to 1,555 s each on 16 vCPUs (AMD EPYC, Intel Xeon).", "r²SCAN response to a field in VASP, 4 runs (100 atoms): 2,566 to 3,490 s each on 16 vCPUs (AMD EPYC, Intel Xeon).", "r²SCAN+rVV10 force constants in VASP, 4 runs (100 atoms): 576 to 711 s each on 16 vCPUs (AMD EPYC, Intel Xeon).", "r²SCAN+rVV10 elastic constants in VASP, 6 runs (100 atoms): 810 to 1,229 s each on 16 vCPUs (AMD EPYC, Intel Xeon).", "HSE06 levels in VASP, 4 runs (100 atoms): 172 to 331 s each on 16 vCPUs (AMD EPYC, Intel Xeon).", "r²SCAN optical spectrum in VASP, 4 runs (100 atoms): 353 to 1,129 s each on 16 vCPUs (AMD EPYC, Intel Xeon)."]}